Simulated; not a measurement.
{"material": "amorphous SiO₂/largely crystalline HfO₂ with an oxide layer of 50% Dy and 50% Y", "family": "dipole layers between amorphous silica and largely crystalline hafnia", "design": {"dopant": "Dy", "codopant": "Y", "share": 50}, "added_cations_1e14_per_cm2": {"Dy": 3.63, "Y": 3.63}, "method": "Learned potentials made this structure. NEP89 quenched the two films, and PET-MAD relaxed them, and then, with every mass set to 25 u, melted the middle of the stack at 5000 K, held it at 3200 K for 4.5 ps, cooled it to 1400 K in 9 ps and then to 100 K, and relaxed it. r²SCAN in our DFT code at 500 eV (PAW, Γ point, dipole correction) then relaxed it for up to 12 steps, towards 0.12 eV/Å. Atoms tagged 0 stayed where the potentials put them, and those tagged 2 moved as one body. The undoped stacks' and crystalline oxides' values were calculated beforehand in our DFT code, with the same PAW files. A threshold shift is the vacuum step of a blank, which is the same stack with a layer of HfO₂, less this stack's. The learned potential is poor for open 4f shells, so it melted Y in place of Dy, and only the DFT relaxation tells the two apart. There Dy is trivalent, with its 4f electrons held in the core, so their levels are left out of the gap.", "check_against_measurements": "This method missed its check: for six elements, differences between mean shifts were 0.32 V off, where 0.25 was allowed and predicting no change gives 0.44. That supports a large change's direction, and not its size. The other quantities are unchecked. Measured with Dy alone, in other stacks: about −0.25 V from a 1 nm cap, of which an unknown share reached the interface (Van Elshocht et al., Journal of Vacuum Science and Technology B 27, 209, 2009). Measured with Y alone, in other stacks: −0.14 V for 0.1 nm of its oxide, and −0.22 V for 0.7 nm (Zheng et al., IEEE Transactions on Electron Devices, 2022).", "limits": "There is no silicon channel, gate metal or fixed charge, and the layer was put at the interface by hand. The potentials have no explicit long-range electrostatics. PET-MAD's energies favour large dipoles more than r²SCAN's do, so it probably exaggerates differences between layers. The slab's free faces can set its gap. The melt's height is fixed by an assumed volume for each oxide, which the added thickness mostly repeats.", "note": "This is one small glass. Its step scatters from glass to glass by 0.6 to 1.2 V, depending on the layer, so only the mean of many is a prediction. A state's shares are as our DFT code divides it among the atoms, and another division would give other shares.", "caution": "Some of these results are doubtful; see the notes after them.", "zero_of_the_shifts": "The blank only adds HfO₂ to HfO₂, which should shift nothing, yet its vacuum step lies 0.26 ± 0.05 V from that of the stack with no layer, for an unknown cause. So the zero of these shifts is unsure by about that much, and those from the blank were mostly more negative than the measured ones.", "threshold_shift_of_all_cells_V": {"mean": -0.301, "standard_error": 0.07, "cells": 128, "mean_from_the_stack_with_no_layer": -0.036}, "r2SCAN": {"vacuum_step_hafnia_less_silica_eV": -1.221, "slab_gap_eV": 3.899, "highest_filled_state_shares": {"O": 0.95, "Si": 0.0, "Hf": 0.03, "Y": 0.01, "Dy": 0.01}, "lowest_empty_state_shares": {"O": 0.54, "Si": 0.02, "Hf": 0.11, "Y": 0.21, "Dy": 0.12}, "threshold_shift_V": -0.397, "largest_force_left_eV_per_angstrom": 0.078, "dopants": {"Dy": {"effective_coordination_number": 5.84, "oxygen_bond_angstrom": 2.278, "share_of_its_oxygens_on_Si": 0.24, "share_of_its_oxygens_on_Hf": 0.81}, "Y": {"effective_coordination_number": 4.63, "oxygen_bond_angstrom": 2.243, "share_of_its_oxygens_on_Si": 0.47, "share_of_its_oxygens_on_Hf": 0.59}}, "Si_O_Si_bridges": 40, "oxygens_on_one_Si": 16, "O_O_bonds": 0}, "structure_from_the_learned_potentials": {"cell_angstrom": [10.5, 10.5, 29.0], "elements": "O O O O Si O Si O O O O O Si O O Si Si Si O Si Si O O O Si O Si O O Si O O O Si O O O O O Si Si O O Si O O O O O Si Si O O O O O O Si Si O Si O O O Si Si O O Si O O Si O O Hf Hf O O O O O O O O O Hf Hf O Hf O Hf Hf Hf Hf O O Hf O Hf O O O O O O O O Hf Hf O Hf Hf Hf O O O Hf O O O O O O Hf O Hf O O O O O O Hf Hf O O O Hf O O O O Hf Hf O O O Y O O Y O Dy O Y O Dy O O Y O O Dy Dy", "tags": "10110000110111101011100100001110110111110001000101110100000011100101001011211212112221121211122221221211121222221122222121121111121221211112221211111111111111111111", "positions_angstrom": [[3.248, 8.891, 9.484], [8.443, 6.073, 7.668], [5.884, 7.471, 13.911], [5.527, 10.126, 11.856], [9.724, 2.888, 8.15], [2.887, 0.908, 7.854], [4.263, 3.494, 6.822], [10.034, 6.24, 5.658], [0.79, 9.408, 9.919], [8.967, 10.186, 14.814], [4.219, 4.968, 6.155], [8.932, 6.172, 10.266], [3.62, 1.69, 9.059], [5.154, 7.403, 10.375], [6.007, 1.17, 15.171], [7.697, 0.242, 5.679], [9.673, 3.615, 16.618], [8.454, 5.959, 6.035], [7.037, 1.77, 10.983], [2.416, 6.018, 12.082], [1.625, 8.909, 13.168], [3.634, 6.554, 8.017], [2.22, 6.694, 5.852], [8.694, 3.782, 11.549], [1.938, 1.7, 6.768], [7.77, 4.581, 5.445], [6.352, 8.117, 5.939], [4.83, 7.526, 5.794], [7.499, 4.112, 9.372], [6.081, 0.488, 10.593], [2.135, 4.76, 14.84], [3.028, 2.708, 6.066], [8.917, 8.773, 8.805], [8.679, 5.233, 8.985], [8.655, 2.882, 6.962], [9.12, 2.052, 9.43], [2.045, 7.344, 13.019], [2.726, 6.487, 10.547], [2.64, 1.032, 10.242], [8.035, 2.865, 10.348], [7.491, 9.409, 8.322], [9.236, 10.458, 5.236], [0.541, 7.594, 7.753], [9.084, 8.935, 13.77], [6.641, 9.567, 5.207], [3.904, 3.24, 8.414], [10.012, 4.357, 8.784], [6.841, 9.843, 9.728], [6.643, 8.289, 7.522], [3.747, 7.302, 9.553], [3.662, 4.568, 14.234], [0.017, 9.007, 13.028], [7.672, 0.173, 7.313], [1.277, 4.898, 12.159], [0.144, 10.117, 7.52], [0.609, 8.67, 5.352], [5.844, 3.1, 6.651], [0.024, 8.908, 8.601], [0.727, 7.261, 6.153], [7.322, 1.73, 5.127], [8.514, 5.434, 11.64], [10.314, 2.56, 15.558], [2.394, 9.695, 11.95], [1.306, 0.767, 5.595], [0.179, 10.134, 5.89], [2.294, 9.907, 10.342], [0.671, 2.4, 7.568], [7.96, 8.732, 12.619], [3.73, 6.478, 6.419], [7.495, 7.1, 5.393], [5.059, 1.185, 9.547], [7.357, 3.101, 6.033], [8.177, 3.388, 17.204], [4.937, 2.019, 20.219], [7.414, 7.177, 23.445], [1.365, 3.844, 19.616], [9.963, 5.094, 15.952], [8.562, 1.928, 23.873], [4.079, 3.005, 14.107], [8.888, 3.679, 22.06], [8.888, 0.48, 17.375], [0.687, 0.201, 18.308], [3.312, 5.424, 23.87], [0.914, 3.675, 21.867], [0.875, 8.927, 23.825], [3.674, 7.159, 19.294], [8.796, 7.129, 16.786], [8.563, 8.926, 23.873], [5.679, 3.851, 19.671], [6.163, 3.68, 21.86], [7.303, 0.015, 16.269], [5.677, 0.172, 19.615], [7.561, 6.096, 14.093], [7.414, 3.677, 23.446], [3.318, 8.931, 23.869], [6.122, 8.929, 23.814], [4.754, 8.93, 22.34], [5.944, 0.411, 17.696], [10.006, 8.928, 22.351], [3.317, 1.928, 23.869], [0.256, 7.245, 17.307], [3.633, 3.677, 22.052], [2.218, 2.062, 19.82], [3.677, 0.065, 19.013], [5.03, 8.722, 20.251], [3.638, 7.178, 22.06], [2.672, 1.238, 16.098], [4.753, 1.929, 22.339], [7.417, 0.176, 23.446], [0.873, 1.929, 23.828], [10.005, 1.928, 22.352], [2.167, 3.676, 23.45], [1.871, 10.485, 19.864], [2.037, 5.84, 19.357], [8.886, 7.181, 22.055], [6.117, 5.428, 23.817], [2.167, 7.177, 23.45], [6.164, 7.176, 21.858], [0.916, 7.18, 21.866], [4.606, 5.444, 20.23], [3.637, 0.18, 22.053], [7.05, 6.054, 12.032], [7.545, 1.879, 19.59], [2.172, 0.177, 23.451], [2.231, 8.478, 19.757], [6.916, 7.531, 19.837], [8.575, 7.186, 18.778], [10.102, 5.071, 20.21], [10.009, 2.005, 20.218], [0.869, 5.432, 23.818], [7.46, 9.504, 19.656], [8.56, 5.43, 23.869], [4.751, 5.427, 22.342], [6.156, 8.096, 12.023], [6.121, 1.93, 23.813], [5.298, 3.449, 17.79], [2.431, 3.85, 17.882], [8.732, 3.521, 19.401], [10.122, 9.247, 20.254], [8.89, 0.177, 22.06], [0.916, 0.176, 21.87], [6.165, 0.177, 21.86], [9.099, 0.305, 19.353], [10.001, 5.431, 22.345], [2.065, 9.742, 14.493], [10.408, 3.627, 18.109], [4.739, 5.173, 15.313], [0.553, 0.458, 16.112], [9.346, 5.83, 12.962], [7.222, 8.568, 16.528], [0.161, 4.299, 13.841], [5.678, 7.085, 18.436], [1.81, 5.676, 16.862], [7.238, 5.961, 16.152], [3.566, 2.007, 17.922], [3.394, 7.107, 17.295], [6.275, 3.466, 15.757], [8.985, 7.589, 14.755], [3.749, 5.394, 12.824], [3.904, 0.905, 14.417], [7.605, 4.169, 14.242], [7.349, 4.914, 19.698], [5.356, 7.155, 16.242], [0.283, 7.242, 19.541]]}, "structure_after_r2SCAN": {"cell_angstrom": [10.5, 10.5, 29.0], "elements": "O O O O Si O Si O O O O O Si O O Si Si Si O Si Si O O O Si O Si O O Si O O O Si O O O O O Si Si O O Si O O O O O Si Si O O O O O O Si Si O Si O O O Si Si O O Si O O Si O O Hf Hf O O O O O O O O O Hf Hf O Hf O Hf Hf Hf Hf O O Hf O Hf O O O O O O O O Hf Hf O Hf Hf Hf O O O Hf O O O O O O Hf O Hf O O O O O O Hf Hf O O O Hf O O O O Hf Hf O O O Y O O Y O Dy O Y O Dy O O Y O O Dy Dy", "tags": "10110000110111101011100100001110110111110001000101110100000011100101001011211212112221121211122221221211121222221122222121121111121221211112221211111111111111111111", "positions_angstrom": [[3.216, 8.935, 9.449], [8.443, 6.073, 7.668], [5.708, 7.522, 13.773], [5.412, 10.17, 11.792], [9.724, 2.888, 8.15], [2.887, 0.908, 7.854], [4.263, 3.494, 6.822], [10.034, 6.24, 5.658], [0.772, 9.437, 9.917], [8.797, 10.241, 14.664], [4.219, 4.968, 6.155], [8.918, 6.19, 10.234], [3.622, 1.699, 9.048], [5.07, 7.402, 10.307], [5.741, 1.158, 14.979], [7.697, 0.242, 5.679], [9.373, 3.668, 16.418], [8.454, 5.959, 6.035], [7.022, 1.769, 10.96], [2.229, 6.022, 11.95], [1.499, 8.893, 13.104], [3.634, 6.554, 8.017], [2.22, 6.694, 5.852], [8.643, 3.817, 11.536], [1.938, 1.7, 6.768], [7.77, 4.581, 5.445], [6.352, 8.117, 5.939], [4.83, 7.526, 5.794], [7.492, 4.11, 9.346], [6.055, 0.5, 10.56], [1.915, 4.761, 14.676], [3.028, 2.708, 6.066], [8.916, 8.776, 8.801], [8.678, 5.228, 8.973], [8.655, 2.882, 6.962], [9.123, 2.062, 9.438], [1.903, 7.332, 12.922], [2.584, 6.554, 10.452], [2.65, 1.06, 10.245], [8.018, 2.871, 10.337], [7.491, 9.409, 8.322], [9.236, 10.458, 5.236], [0.541, 7.594, 7.753], [8.939, 8.974, 13.646], [6.641, 9.567, 5.207], [3.904, 3.24, 8.414], [10.012, 4.357, 8.784], [6.819, 9.832, 9.725], [6.643, 8.289, 7.522], [3.67, 7.328, 9.511], [3.446, 4.581, 14.095], [-0.104, 9.031, 12.937], [7.672, 0.173, 7.313], [1.062, 4.932, 11.98], [0.144, 10.117, 7.52], [0.609, 8.67, 5.352], [5.844, 3.1, 6.651], [0.024, 8.908, 8.601], [0.727, 7.261, 6.153], [7.322, 1.73, 5.127], [8.416, 5.479, 11.584], [10.053, 2.608, 15.385], [2.335, 9.722, 11.944], [1.306, 0.767, 5.595], [0.179, 10.134, 5.89], [2.276, 9.935, 10.332], [0.671, 2.4, 7.568], [7.852, 8.795, 12.465], [3.73, 6.478, 6.419], [7.495, 7.1, 5.393], [5.069, 1.186, 9.48], [7.357, 3.101, 6.033], [7.875, 3.413, 16.982], [4.636, 2.089, 20.012], [7.115, 7.26, 23.239], [1.062, 3.895, 19.425], [9.661, 5.139, 15.737], [8.262, 2.01, 23.667], [3.912, 3.028, 14.003], [8.589, 3.762, 21.854], [8.622, 0.546, 17.214], [0.439, 0.291, 18.112], [3.012, 5.507, 23.665], [0.615, 3.758, 21.662], [0.576, 9.01, 23.62], [3.384, 7.223, 19.086], [8.532, 7.178, 16.64], [8.264, 9.008, 23.668], [5.385, 3.914, 19.465], [5.863, 3.762, 21.655], [7.067, 0.055, 16.088], [5.369, 0.239, 19.414], [7.356, 6.096, 13.996], [7.115, 3.76, 23.241], [3.018, 9.014, 23.664], [5.822, 9.012, 23.609], [4.454, 9.012, 22.134], [5.727, 0.476, 17.516], [9.706, 9.011, 22.145], [3.017, 2.011, 23.663], [-0.007, 7.293, 17.134], [3.334, 3.76, 21.846], [1.929, 2.127, 19.645], [3.392, 0.125, 18.786], [4.734, 8.793, 20.05], [3.338, 7.261, 21.854], [2.399, 1.329, 15.871], [4.454, 2.012, 22.134], [7.118, 0.259, 23.241], [0.573, 2.012, 23.622], [9.706, 2.011, 22.146], [1.868, 3.759, 23.244], [1.593, 10.551, 19.674], [1.753, 5.9, 19.15], [8.587, 7.264, 21.849], [5.817, 5.511, 23.611], [1.868, 7.26, 23.245], [5.864, 7.259, 21.653], [0.616, 7.263, 21.66], [4.318, 5.514, 20.025], [3.337, 0.263, 21.847], [6.944, 6.102, 11.9], [7.26, 1.978, 19.414], [1.872, 0.26, 23.246], [1.946, 8.542, 19.55], [6.627, 7.606, 19.65], [8.303, 7.276, 18.618], [9.807, 5.148, 20.008], [9.732, 2.107, 20.012], [0.57, 5.515, 23.613], [7.17, 9.58, 19.482], [8.26, 5.513, 23.664], [4.451, 5.51, 22.136], [6.051, 8.145, 11.921], [5.822, 2.013, 23.608], [4.995, 3.502, 17.594], [2.126, 3.897, 17.701], [8.434, 3.611, 19.201], [9.846, 9.337, 20.047], [8.59, 0.26, 21.855], [0.616, 0.259, 21.665], [5.865, 0.26, 21.654], [8.793, 0.388, 19.186], [9.702, 5.514, 22.14], [1.933, 9.671, 14.451], [10.105, 3.729, 17.904], [4.511, 5.223, 15.153], [0.318, 0.515, 15.952], [9.184, 5.871, 12.938], [6.965, 8.624, 16.353], [-0.033, 4.27, 13.669], [5.4, 7.164, 18.243], [1.534, 5.728, 16.684], [6.98, 6.011, 16.022], [3.261, 2.074, 17.725], [3.115, 7.151, 17.097], [5.963, 3.449, 15.563], [8.771, 7.655, 14.634], [3.548, 5.342, 12.654], [3.669, 0.904, 14.238], [7.311, 4.184, 14.073], [7.048, 4.994, 19.475], [5.098, 7.199, 16.067], [0.005, 7.312, 19.358]]}, "notes_on_the_results": {"known_limit": "Where our DFT code holds a lanthanide's 4f shell in the core, it uses pslibrary's PAW files with an added f projector. That projector was set by agreement with VASP, so a repeat in VASP isn't wholly independent. "}, "run_times": ["melt and quench of 2 cells with the learned potential PET-MAD, 64 runs (164 atoms): 2,441 to 5,552 s each on 4 vCPUs (AMD EPYC, Intel Xeon).", "r²SCAN relaxation in our DFT code, 128 runs (164 atoms): 108 to 2,228 s each on 16 vCPUs (AMD EPYC, Intel Xeon).", "HSE06 single point in our DFT code, 4 runs (164 atoms): 458 to 1,429 s each on 16 vCPUs (AMD EPYC, Intel Xeon)."]}